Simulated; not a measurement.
{"formula": "Pd5Cu6Au", "space_group": "Immm", "property": "relaxed structure and formation energy", "method": {"name": "r²SCAN", "program": "dft", "known_error": "On alloys and other crystals with few anions or none in our tests, it missed measured formation enthalpies by 0.05 eV per atom and volumes by 1.5% on average. Its competing phases and elements may have used any of our builds. Put on one zero, their energies agreed within 0.13 meV per atom in nine of ten, but about one magnetic run in fifty ended in another state."}, "notes": ["A learned potential took the relaxation's first steps, and DFT finished it. No distortion of lower symmetry was looked for, except any that an order of spins or orbitals brings, so the crystal may be unstable against one.", "The values with spin–orbit coupling rest on a further run, with no atom moved. All the others leave it out.", "The hull is built from a list of measured and predicted phases of these elements, in the same method. Most of those were relaxed by a learned potential and then loosely by DFT, which in a few left the potential's cell as it was.", "In our tests the cohesive energies of 22 transition metals missed by 0.4 eV per atom on average, and a compound carries its elements' errors in proportion.", "The states at the Fermi level are averaged over about 0.1 eV.", "A label such as Pd1 counts that element's sites, in the structure's order.", "The formation energy is relative to fcc Pd (ferromagnetic in r²SCAN, unlike the real metal; the moments lower that metal by about 10 meV per Pd atom), fcc Cu and fcc Au."], "structure": {"cell": {"a": 4.229, "b": 5.997, "c": 12.686}, "sites": [["Pd", "2a", 0, 0, 0], ["Pd", "4i", 0, 0, 0.3342], ["Pd", "4j", 0.5, 0, 0.1677], ["Cu", "4h", 0, 0.2563, 0.5], ["Cu", "8l", 0, 0.2469, 0.1681], ["Au", "2d", 0.5, 0, 0.5]], "relaxed_in": "r²SCAN", "before_relaxation": {"source": "a calculated one from the Alexandria database", "space_group": "Immm", "cell": {"a": 4.307, "b": 6.017, "c": 12.907}, "sites": [["Pd", "2a", 0, 0, 0], ["Pd", "4i", 0, 0, 0.3344], ["Pd", "4j", 0.5, 0, 0.1677], ["Cu", "4h", 0, 0.2565, 0.5], ["Cu", "8l", 0, 0.2466, 0.1683], ["Au", "2d", 0.5, 0, 0.5]]}}, "values": {"formation_energy_eV_per_atom": -0.139, "energy_above_hull_meV_per_atom": 0, "cohesive_energy_eV_per_atom": 4.08, "band_gap_eV": 0.0, "states_at_fermi_level_per_eV_per_atom": 0.26, "unenhanced_sommerfeld_coefficient_mJ_per_K2_per_mol_of_atoms": 0.6, "density_g_per_cm3": 11.46, "volume_Å3_per_atom": 13.41, "magnetic_order": "none", "formation_energy_with_spin_orbit_eV_per_atom": -0.141, "band_gap_with_spin_orbit_eV": 0.0, "states_at_fermi_level_with_spin_orbit_per_eV_per_atom": 0.26, "dimensions_of_bonding": 3, "is_polar": false, "nearest_neighbours_Å": {"Pd–Cu": 2.57, "Cu–Au": 2.61}, "neighbours": {"Pd1": "8 Cu (4 at 2.57 and 4 at 2.60 Å), 2 Au at 3.00 Å and 4 Pd at 3.00 Å", "Pd2": "8 Cu (2 at 2.58 and 6 at 2.60 Å), 2 Au at 2.98 Å and 4 Pd (2 at 2.99 and 2 at 3.00 Å)", "Pd3": "8 Cu at 2.58 Å and 6 Pd (2 at 2.99 and 4 at 3.00 Å)", "Cu1": "6 Pd (2 at 2.57, 2 at 2.58 and 2 at 2.60 Å), 2 Au at 2.61 Å and 6 Cu (1 at 2.92, 4 at 3.00 and 1 at 3.07 Å)", "Cu2": "7 Pd (4 at 2.58 and 3 at 2.60 Å), 1 Au at 2.62 Å and 6 Cu (3 at 2.96, 2 at 3.00 and 1 at 3.04 Å)", "Au": "8 Cu (4 at 2.61 and 4 at 2.62 Å) and 6 Pd (4 at 2.98 and 2 at 3.00 Å)"}, "lowest_mixture_of_other_formulas": [{"formula": "PdCu", "space_group": "Pm-3m", "share_of_atoms": 0.667, "formation_energy_eV_per_atom": -0.124, "structure_is_from": "the Materials Project"}, {"formula": "PdCu2Au", "space_group": "I4/mmm", "share_of_atoms": 0.333, "formation_energy_eV_per_atom": -0.14, "structure_is_from": "OQMD"}], "energy_above_that_mixture_meV_per_atom": -10}, "notes_on_the_results": {"notes": ["Another structure of this formula, one from OQMD in space group Cmmm, is level with the crystal, and has nearly the same volume.", "No lower state came from starting with parallel spins."]}, "run_times": {"relaxation_and_ground_state": ["The learned potential PET-MAD, first guess at the structure, which DFT may not use (12 atoms): 10 s on 4 vCPUs (Intel Xeon).", "r²SCAN single point, 5 runs (12 atoms): from 22 s (192 k-points, spin-polarised, light settings) to 40 s (540 k-points) on 4 vCPUs (Intel Xeon), summing to 2.4 min.", "r²SCAN relaxation (12 atoms, 243 k-points, 5 steps): 16 s on 16 vCPUs (Intel Xeon).", "r²SCAN single point with band energies (12 atoms, 243 k-points, bands at 235 k-points): 32 s on 16 vCPUs (Intel Xeon).", "r²SCAN single point with density of states (12 atoms, 135 k-points, 1,080-point k-mesh for the density of states): 19 s on 16 vCPUs (Intel Xeon).", "r²SCAN+SOC single point with density of states (12 atoms, 135 k-points, 1,080-point k-mesh for the density of states): 98 s on 16 vCPUs (Intel Xeon).", "Together these used 54 vCPU-minutes."]}}